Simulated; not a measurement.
{"formula": "AgAuTe4", "space_group": "P2/c", "property": "a first look at the phonon spectrum and its stability", "method": {"name": "harmonic phonons in a learned potential, starting from the crystal as relaxed in r²SCAN+rVV10", "program": "the learned potential PET-OMat", "settings": {"potential": "PET-OMat"}, "run_in": "PET-OMat", "by_quantity": ["standard entropy: PET-OMat, harmonic, on a structure that the potential relaxed and DFT didn't, at 298 K", "heat capacity: PET-OMat, harmonic, at constant volume, on a structure that the potential relaxed and DFT didn't, at 298 K", "highest phonon at Γ without LO–TO splitting: PET-OMat, harmonic, on a structure that the potential relaxed and DFT didn't"], "in_general": "The potential, and not DFT, relaxes the crystal. Force constants come from moving each atom in a supercell. A potential has no electric fields or spins, so the LO–TO splitting is missing. In PET-MAD, 14 of 217 non-magnetic crystals known at room temperature have imaginary modes, and nine in ten of the stable ones' entropies lie within 8% of measured ones (CRC Handbook; Robie and Hemingway, 1995). The potential gives the forces, and no DFT is run. Our own scripts relax the crystal, and find the force constants and frequencies at the calculated wavevectors. phonopy interpolates, and the scripts sum over its modes."}, "notes": ["Dispersion: every mode's frequency in cm⁻¹ along three lines from Γ, in the reciprocal axes of the conventional cell, up to the wave that doubles the primitive cell. A point with * is interpolated."], "values": {"has_no_imaginary_phonon_by_a_learned_potential": true, "lowest_optical_phonon_at_Γ_(negative_if_imaginary)_by_a_learned_potential_in_cm⁻¹": 41, "highest_phonon_at_Γ_without_the_LO_shift_by_a_learned_potential_in_cm⁻¹": 160, "lowest_phonon_among_the_waves_that_double_the_cell_(negative_if_imaginary)_by_a_learned_potential_in_cm⁻¹": 21, "most_imaginary_phonon_(negative_or_0_if_there_is_none)_by_a_learned_potential_in_cm⁻¹": 0, "top_of_the_phonon_spectrum_by_a_learned_potential_in_cm⁻¹": 161, "mean_phonon_frequency_by_a_learned_potential_in_cm⁻¹": 90, "ratio_of_the_lowest_phonon_gap's_upper_edge_to_its_lower_(1_if_there_is_no_gap)_by_a_learned_potential": 1, "zero-point_energy_by_a_learned_potential_in_meV_per_atom": 16.7, "vibrational_entropy_at_298_K_by_a_learned_potential_in_J/(K·mol_of_atoms)": 49.2, "harmonic_heat_capacity_at_298_K_by_a_learned_potential_in_J/(K·mol_of_atoms)": 24.5}, "structure": {"cell": {"a": 8.928, "b": 4.51, "c": 10.204, "beta": 124.06}, "sites": [["Ag", "2e", 0, 0.0196, 0.25], ["Au", "2b", 0.5, 0.5, 0], ["Te", "4g", 0.2036, 0.4686, 0.2046], ["Te", "4g", 0.3071, 0.0992, 0.0453]], "relaxed_in": "r²SCAN+rVV10", "starting_structure": "a measured one from the Crystallography Open Database"}, "notes_on_the_results": {"notes": ["Harmonic phonons in the learned potential PET-OMat, which learned PBE, from moving each atom in a supercell at least 18 Å across. The potential itself relaxed the crystal, to 29.23 Å³ per atom, and every value here is for that structure, which DFT didn't relax.", "Stability: no mode is imaginary at the wavevectors that were calculated, and the interpolation finds none between them, though it can miss a weak instability to a uniform strain.", "At Γ the optical modes are at 41, 45, 45, 46, 49, 53, 53, 54, 58, 59, 61, 68, 68, 81, 82, 86, 87, 91, 95, 103, 109, 114, 118, 136, 137, 140, 140, 145, 146, 152, 154, 157 and 160 cm⁻¹. The whole spectrum's top is 161 cm⁻¹.", "On the zone's boundary, where a wave doubles the cell, the lowest mode at each point is 21 cm⁻¹ at q = (1/2, 0, 0), 25 cm⁻¹ at q = (1/2, 0, 1/2), 25 cm⁻¹ at q = (0, 0, 1/2), 26 cm⁻¹ at q = (0, 1/2, 0), 33 cm⁻¹ at q = (1/2, 1/2, 1/2), 36 cm⁻¹ at q = (0, 1/2, 1/2) and 37 cm⁻¹ at q = (1/2, 1/2, 0). The softest has 66% of its kinetic energy on Te and 31% on Au, and moves the atoms mostly along b. Here q is in the reciprocal axes of the conventional cell.", "The spectrum has no gap wider than 6 cm⁻¹.", "The mean frequency is 90 cm⁻¹. By element it is 78 for Ag, 86 for Au and 94 for Te. At 298 K the root-mean-square displacement along one axis, averaged over all directions, is 0.151 Å for Ag, 0.126 Å for Au and 0.128 Å for Te.", "The zero-point energy is 16.7 meV per atom, and the vibrational free energy, with it, is −73 meV per atom at 298 K, −257 at 600 K and −562 at 1000 K. At 298 K the entropy is 49.2 and the heat capacity at constant volume 24.5 J/(K·mol of atoms), which is 98% of 3R. These leave out anharmonicity, thermal expansion and any part of the electrons or spins.", "Along (ζ, 0, 0), ζ = 0: 0 (×3), 41, 45, 45, 46, 49, 53, 53, 54, 58, 59, 61, 68, 68, 81, 82, 86, 87, 91, 95, 103, 109, 114, 118, 136, 137, 140, 140, 145, 146, 152, 154, 157, 160; ζ = 1/4*: 11, 17, 29, 39, 42, 45, 46, 48, 48, 51, 53, 61, 63, 66, 67, 69, 81, 82, 86, 88, 95, 98, 106, 107, 113, 122, 136, 136, 138 (×2), 144, 146, 152, 154, 157, 160; ζ = 1/2: 21, 28, 35, 39, 39, 43, 47, 48, 48, 50, 54, 60, 62, 67, 70, 71, 79, 83, 85, 87, 100, 102, 105, 105, 117, 126, 135, 136, 138, 138, 144, 145, 152, 155, 156, 160.", "Along (0, ζ, 0), ζ = 0: as above; ζ = 1/4: 19, 24, 31, 38, 43, 46, 48, 48, 53, 54, 56, 57, 57, 64, 68, 69, 81, 81, 88, 88, 94, 95, 104, 108, 118, 118, 135, 136, 139, 142, 145, 148, 151, 153, 159, 160; ζ = 1/2: 26, 36, 36, 41, 45, 48, 49, 50, 53, 55, 55, 59, 60, 60, 70, 73, 81, 82, 85, 87, 94, 96, 105, 107, 115, 116, 138, 138, 140, 146, 147, 149, 152, 153, 160, 160.", "Along (0, 0, ζ), ζ = 0: as above; ζ = 1/4*: 12, 15, 27, 38, 40, 44, 47, 50, 51, 53, 55, 56, 61, 66, 68, 70, 82 (×2), 86, 86, 94, 97, 105, 106, 115, 120, 135, 136, 138, 139, 145, 146, 152, 154, 157, 160; ζ = 1/2: 25 (×2), 30 (×2), 43 (×2), 50 (×2), 51 (×2), 56 (×2), 65 (×2), 71 (×2), 81 (×2), 86 (×2), 98 (×2), 105 (×2), 121 (×2), 134 (×2), 137 (×2), 146 (×2), 153 (×2), 158 (×2)."]}, "run_times": {"this_calculation": ["The learned potential PET-OMat, relaxation, and finite-displacement phonons in a supercell (192 atoms, 72 displacements): 39 s on 4 vCPUs (AMD EPYC).", "phonopy, phonon spectrum and thermal properties from given force constants (12 atoms): 2 s on 4 vCPUs (AMD EPYC).", "phonopy, phonon dispersion from given force constants (12 atoms): 1 s on 4 vCPUs (AMD EPYC).", "Together these used 2.8 vCPU-minutes."]}}